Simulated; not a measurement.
{"material": "amorphous Sn₈₀Al₂₀ oxide", "nominal_atomic_percent": {"Al": 6.9, "O": 65.52, "Sn": 27.59}, "how_its_cells_were_made": "The learned potential PET-MAD-S 1.6 cooled 6 melts of about 100 atoms (starting temperature 3300 to 3600 K) at 73 to 80 K/ps, with its pressure corrected to DFT's, to 45% of their starting temperature, and then to 300 K in a few ps. VASP, in r²SCAN+rVV10 without spin, then relaxed each glass's atoms and volume at 0 K. Springs kept the hot anions from pairing. So fast a quench leaves more disorder than a real glass has, and the composition may really crystallise or unmix.", "cell": "Number 2 of 6. One cell's values scatter about the glass's.", "atoms_in_the_cell": {"Al": 8, "O": 66, "Sn": 27}, "structure": {"method": "A learned potential's quench, last relaxed in r²SCAN+rVV10 by our DFT code.", "cubic_cell_side_angstrom": 10.759, "positions_angstrom": {"Al": [[10.72, 4.7, 3.53], [6.21, 6.92, 7.06], [5.67, 4.35, 4.38], [5.92, 6.05, 9.92], [6.97, 8.86, 1.62], [2.16, 9.03, 8.08], [2.78, 3.48, 3.36], [5.36, 3.82, 1.52]], "O": [[9.15, 4.17, 9.99], [9.26, 10.55, 5.83], [1.7, 8.77, 4.15], [4.49, 9.66, 4.36], [10.0, 7.35, 8.94], [0.78, 0.41, 1.42], [3.61, 6.87, 5.59], [5.97, 3.86, 6.07], [7.25, 8.4, 3.76], [8.75, 2.21, 6.21], [8.78, 9.82, 8.45], [7.2, 4.0, 1.26], [8.79, 1.18, 3.66], [4.19, 10.43, 10.55], [6.69, 9.27, 10.66], [0.78, 5.17, 8.68], [3.41, 0.09, 2.12], [1.62, 10.03, 9.38], [0.91, 8.76, 6.93], [6.35, 4.36, 9.38], [2.08, 3.1, 1.77], [6.16, 6.04, 4.16], [0.98, 2.78, 10.21], [2.92, 2.03, 4.34], [5.0, 5.37, 0.7], [6.1, 10.45, 8.01], [5.0, 5.85, 7.77], [4.44, 4.13, 3.13], [4.64, 7.4, 10.08], [0.75, 2.39, 6.83], [7.58, 6.04, 6.37], [1.73, 4.74, 3.94], [9.7, 9.28, 3.56], [2.32, 5.64, 0.43], [9.46, 4.55, 7.35], [10.37, 6.68, 0.62], [8.53, 6.56, 2.5], [7.54, 6.58, 10.62], [6.73, 10.48, 2.35], [6.66, 1.29, 10.63], [2.05, 8.21, 0.74], [4.37, 2.73, 0.45], [5.87, 8.23, 5.97], [3.37, 4.09, 6.26], [1.21, 6.07, 6.22], [9.55, 7.6, 5.71], [8.76, 8.83, 0.99], [3.47, 6.89, 3.04], [2.29, 7.28, 8.61], [10.14, 4.3, 1.87], [3.37, 4.28, 8.86], [3.11, 0.16, 6.07], [9.04, 1.98, 1.0], [6.94, 2.38, 8.0], [4.18, 1.86, 7.71], [9.4, 5.0, 4.73], [0.26, 6.62, 3.37], [5.84, 2.19, 2.43], [0.85, 0.29, 4.71], [6.67, 0.31, 5.63], [6.68, 7.65, 8.58], [0.08, 2.82, 3.64], [3.91, 9.1, 7.8], [7.31, 3.67, 4.03], [5.42, 8.02, 2.0], [9.28, 1.78, 8.84]], "Sn": [[7.82, 2.44, 2.5], [5.24, 9.18, 9.32], [2.74, 2.18, 6.4], [3.82, 7.0, 1.1], [2.73, 10.65, 4.03], [7.72, 2.74, 9.89], [7.95, 0.6, 7.5], [5.16, 3.57, 7.93], [5.0, 10.11, 6.35], [5.07, 7.74, 4.07], [8.15, 6.66, 4.47], [0.01, 9.25, 5.31], [7.82, 10.29, 4.17], [1.04, 6.72, 10.04], [2.01, 6.73, 4.4], [8.02, 4.0, 6.02], [0.2, 2.33, 1.45], [5.25, 0.76, 1.16], [2.22, 10.24, 0.46], [10.28, 1.65, 5.13], [8.76, 5.33, 0.84], [8.32, 8.39, 9.7], [10.56, 3.32, 8.6], [2.98, 5.78, 7.32], [10.08, 7.92, 2.17], [10.29, 6.39, 7.2], [2.73, 3.73, 10.66]]}}, "density": {"method": "The volume that VASP's r²SCAN+rVV10 gave after the learned potential's quench.", "known_error": "It was 4% from the measured density (root mean square) in 45 oxide glasses and dense films.", "g_per_cm3": 5.97}, "thermal_conductivity": {"method": "Calculated by the harmonic theory of Allen and Feldman, in r²SCAN+rVV10 without spin, by our plane-wave PAW DFT code. That relaxed the cell's atoms again at its volume, to 0.003 eV/Å, and found its force constants by perturbation theory, at 500 eV and Γ. They were interpolated to 4×4×4 wavevectors, with the long-ranged forces of the Born charges. A mode's diffusivity sums its couplings to the others by the heat flux, and we gave that sum's delta function a Gaussian's standard deviation of 1.2 meV, which is four spacings of the lower half of the modes. The modes have Bose–Einstein statistics, and the structure is frozen at every temperature. Anharmonicity, the long free paths of sound waves, any electrons' heat and a film's interfaces are left out.", "known_error": "It usually reads low, and it failed its check on films. For about 55 bulk oxide glasses at room temperature, it gave a median 0.8 of the measured value, and 0.65 to 1.1 for eight in ten. About a quarter of those were measured as diffusivities, which we multiplied by our own heat capacities. For 19 oxide and nitride films the median was 0.8 too, but that range was 0.5 to 1.6, and it predicted the changes between one laboratory's films no better than assuming none. In–Zn and In–Ga–Zn oxides read 0.45 to 0.75, and no oxide of Hf or Zr could be checked. Other temperatures are nearly unchecked, and the cold values can be much lower still, as Si₃N₄'s was at 100 K.", "at_300_k_w_per_m_k": 0.84, "along_x_y_and_z_at_300_k_w_per_m_k": [0.833, 0.787, 0.899], "by_temperature_w_per_m_k": {"100 K": 0.433, "150 K": 0.592, "200 K": 0.704, "250 K": 0.783, "300 K": 0.84, "400 K": 0.91, "500 K": 0.949, "600 K": 0.973}}, "dielectric_response": {"method": "Perturbation theory in r²SCAN+rVV10 by our DFT code, on a shifted 2×2×2 mesh, with the ions' part from the harmonic modes at Γ. One soft mode can dominate that part in a cell.", "known_error": "These weren't themselves checked against measurements. In 356 oxide cells both constants were a median 2% above those of a method in VASP, whose static constant erred by about 25% against measured oxides. That one was 1.6 to 1.8 times too high for five of nine films with much La or Zr, and only 0.4 to 0.6 of the four highest measured constants, those of Nb₂O₅, SrTa₂O₆, LaLuO₃ and a bismuth borate.", "electronic_dielectric_constant": 4.01, "static_dielectric_constant": 15.1, "mean_born_charges_e": {"Al": 2.95, "O": -2.05, "Sn": 4.13}}, "run_times": ["r²SCAN+rVV10 relaxation, perturbation theory with a field and Allen–Feldman sums in our DFT code (101 atoms): 707 s on 16 vCPUs (AMD EPYC)."]}